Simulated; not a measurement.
{"formula": "Sr3PbO", "space_group": "Pm-3m", "property": "Seebeck coefficient against doping and temperature", "of": {"carriers": "electrons"}, "method": {"name": "Boltzmann equation at a constant relaxation time, on r²SCAN's bands with spin–orbit coupling and without rVV10", "program": "The DFT code and BoltzTraP2 26.3.1", "known_error": "In our tests on six undoped semimetals at 300 K, it had the wrong sign in four, and missed the measured coefficients by 9 to 177 μV/K. In later tests with the DFT code on ScAs and WSi₂, whose bands overlap by over 1 eV, it had the right signs, and missed their small coefficients by up to 7 μV/K. In our tests on 18 doped crystals with gaps under 1 eV in r²SCAN, it missed 76 measured coefficients by 24 μV/K in the median, and nine in ten by under 100."}, "notes": ["BoltzTraP2 interpolated the bands from 87 k-points that symmetry leaves distinct, and misses further points near the edges by about 1 meV.", "The undoped values hang on the gap, and the coefficient above all on the assumption that electrons and holes have the same relaxation time.", "Each mass is that of one parabolic band with as many electrons and the same conductivity or Seebeck coefficient. Those are of the electrons alone, and count the undoped crystal's own among them.", "While one sign of carrier conducts, the coefficient depends on how the relaxation time changes with energy, and not on its length. The second set of values has scattering in proportion to the density of states, which in doped crystals missed measurements by more, nearly always falling short, and sometimes had the wrong sign.", "Doping only moves the Fermi level in the static crystal's bands, which is crude at 10²¹ per cm³. Phonon drag and polarons are left out, and whether the crystal can be so doped or so heated isn't calculated."], "caution": "Some of these results are doubtful; see the notes after them.", "structure": {"cell": {"a": 5.14}, "sites": [["Sr", "3c", 0, 0.5, 0.5], ["Pb", "1a", 0, 0, 0], ["O", "1b", 0.5, 0.5, 0.5]], "relaxed_in": "r²SCAN+rVV10", "starting_structure": "a measured one from the Crystallography Open Database"}, "values": {"net_doping_per_cm3": [1e+18, 1e+19, 1e+20, 1e+21], "seebeck_coefficient_microvolt_per_K": {"300 K": [-25, -159, -67, -23], "600 K": [23, -39, -114, -46], "900 K": [29, 6, -115, -72]}, "seebeck_coefficient_with_scattering_by_density_of_states_microvolt_per_K": {"300 K": [9, -4, -29, -4], "600 K": [48, 35, -22, -6], "900 K": [56, 51, 3, -9]}, "conductivity_over_relaxation_time_1e18_per_ohm_m_s": {"300 K": [0.94, 1.9, 10, 47], "600 K": [3.3, 3.3, 9.1, 46], "900 K": [6.2, 6.1, 9.0, 46]}, "undoped_seebeck_coefficient_microvolt_per_K": {"300 K": 22, "600 K": 30, "900 K": 32}, "undoped_seebeck_coefficient_with_scattering_by_density_of_states_microvolt_per_K": {"300 K": 17, "600 K": 49, "900 K": 56}, "undoped_conductivity_over_relaxation_time_1e18_per_ohm_m_s": {"300 K": 0.93, "600 K": 3.3, "900 K": 6.2}, "undoped_carriers_of_each_sign_per_cm3": {"300 K": 1.9e+18, "600 K": 1.1e+19, "900 K": 2.7e+19}, "fermi_level_above_the_conduction_band_bottom_eV": {"300 K": [0.0, 0.04, 0.14, 0.49], "600 K": [-0.02, 0.0, 0.12, 0.48], "900 K": [-0.03, -0.02, 0.09, 0.46]}, "conductivity_mass_in_electron_masses": {"300 K": [0.13, 0.16, 0.27, 0.6], "600 K": [0.24, 0.25, 0.32, 0.61], "900 K": [0.32, 0.32, 0.37, 0.62]}, "seebeck_mass_in_electron_masses": {"300 K": [0.32, 0.4, 0.5, 0.75], "600 K": [0.47, 0.48, 0.51, 0.78], "900 K": [0.52, 0.52, 0.54, 0.82]}, "highest_power_factor_over_relaxation_time_1e10_W_per_m_K2_s": {"300 K": 7.3, "600 K": 12, "900 K": 23}, "doping_at_that_power_factor_per_cm3": {"300 K": 4e+19, "600 K": 1e+20, "900 K": 1e+21}, "seebeck_coefficient_at_that_power_factor_microvolt_per_K": {"300 K": -122, "600 K": -114, "900 K": -72}, "with_a_coefficient_of_at_least_100_microvolt_per_K": {"highest_power_factor_over_relaxation_time_1e10_W_per_m_K2_s": {"900 K": 19}, "doping_at_that_power_factor_per_cm3": {"900 K": 3e+20}, "seebeck_coefficient_at_that_power_factor_microvolt_per_K": {"900 K": -101}}, "gap_of_these_bands_eV": 0.02}, "ground_state": {"method": "r²SCAN+rVV10", "program": "dft", "energy_above_hull_meV_per_atom": 0, "magnetic_order": "none"}, "notes_on_the_results": {"notes": ["The undoped crystal's own electrons and holes change the coefficient by 10 μV/K or more up to 10¹⁹ per cm³ at 300 K, up to 10²⁰ at 600 K and up to 10²⁰ at 900 K, and the second set's often at heavier doping and lower temperature too. Those values, of which some even have their sign reversed, hang on the gap, and on giving electrons and holes the same relaxation time. r²SCAN usually makes a gap too narrow. HSE06 gives these bands a gap of 0.02 eV.", "The bands have a gap of 0.02 eV, against a gap or overlap of under 0.05 eV without spin–orbit coupling. A narrow gap or an overlap can change much with the method, and these results with it.", "Within 0.3 eV of their bottom, the conduction bands have minima at a point near k = (0.1, 0, 0) (6 valleys). Here k is in the reciprocal axes of the conventional cell. Valleys with a barrier of under 15 meV between them count as one.", "If the real crystal has a gap, even HSE06 may leave it too narrow or closed, since the structure was relaxed without one, which can move the bonds that set it.", "The highest power factor is sought among the dopings of 10¹⁷ to 10²¹ per cm³ that give the coefficient the carriers' own sign, and leave the Fermi level within 0.5 eV of the gap. At 900 K it is still rising at one of those limits. At 900 K its coefficient is under 100 μV/K in size, so the carriers' own conduction of heat would leave a poor thermoelectric.", "The remaining notes are on the crystal's structure and ground state.", "The ground state's bands, in r²SCAN+rVV10, touch or overlap only slightly, and that functional can close a real gap."]}, "run_times": {"this_property": ["r²SCAN single point, 2 runs (5 atoms): 4 s (5×5×5 k-mesh) and 6 s (686 k-points) on 4 vCPUs.", "r²SCAN single point with band energies, 3 runs (5 atoms, 500 k-points): from 4 s (bands at 2 k-points) to 11 s (bands at 204 k-points) on 4 vCPUs (AMD EPYC), summing to 21 s.", "r²SCAN+SOC single point with band energies, 3 runs (5 atoms, 500 k-points): from 6 s (bands at 35 k-points) to 9 s (bands at 38 k-points) on 16 vCPUs (AMD EPYC), summing to 22 s.", "r²SCAN+SOC single point with band energies (5 atoms, 500 k-points, bands at 18 k-points): 13 s on 4 vCPUs (AMD EPYC).", "BoltzTraP2, band interpolation and Boltzmann transport (5 atoms, 9 bands, 87 irreducible k-points): 6 s on 4 vCPUs (AMD EPYC).", "BoltzTraP2, band interpolation and search for valleys (5 atoms, 9 bands, 87 irreducible k-points): 6 s on 4 vCPUs (AMD EPYC).", "Together these used 9.6 vCPU-minutes."]}}